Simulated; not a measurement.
{"formula": "Nb3Al", "space_group": "Pm-3n", "property": "sound speeds, the Debye temperature, and rough estimates of the thermal conductivity", "method": {"name": "Christoffel's equation for sound, starting from the crystal as relaxed in optB86b-vdW", "program": "VASP 6.6.1", "in_general": "The elastic constants, from strained cells in the ground state's own method, give the speeds and the Debye temperature. Cahill's model gives the conductivity of a glass, and Slack's formula a rough one for the crystal, with no scattering calculated and the anharmonicity guessed from Poisson's ratio. In our test on 51 measured crystals, with r²SCAN's elastic constants, Slack's was typically off by a factor of 2.6, either way. The ground state's own program gives the stresses. Our own scripts fit the elastic constants to them, and apply the published formulas."}, "values": {"longitudinal_sound_speed_of_a_polycrystal_in_km/s": null, "shear_sound_speed_of_a_polycrystal_in_km/s": null, "Debye_mean_of_the_sound_speeds_in_km/s": null, "highest_sound_speed_in_any_direction_in_km/s": null, "lowest_sound_speed_in_any_direction_in_km/s": null, "acoustic_impedance_of_a_polycrystal_in_MRayl": null, "Debye_temperature_from_the_elastic_constants_in_K": null, "least_lattice_thermal_conductivity_at_300_K_by_Cahill's_model_in_W/(m_K)": null, "lattice_thermal_conductivity_at_300_K_by_Slack's_formula_in_W/(m_K)": null}, "structure": {"cell": {"a": 5.167}, "sites": [["Nb", "6c", 0.25, 0, 0.5], ["Al", "2a", 0, 0, 0]], "relaxed_in": "optB86b-vdW", "starting_structure": "a calculated one from the Materials Project"}, "notes_on_the_results": {"notes": ["Sound, from the elastic constants by VASP's optB86b-vdW: not settled. Two cells with opposite strains lie on average 2.30 meV per atom lower than they would if their stress were linear in the strain, so the stresses give no reliable elastic constants. That happens where a strain of that size tips the atoms towards another arrangement."]}, "run_times": {"this_calculation": ["The learned potential PET-OMat, finite-difference Hessian to precondition DFT's relaxation, 3 runs (8 atoms): 1 to 11 s each on 4 vCPUs (AMD EPYC), summing to 23 s.", "VASP, optB86b-vdW relaxation in a fixed cell for the elastic constants, 3 runs (8 atoms, 13×13×13 k-mesh): from 2.2 min (1 step) to 26 min (5 steps) on 16 vCPUs (AMD EPYC), summing to 49 min.", "VASP, optB86b-vdW single point for the elastic constants (8 atoms, 13×13×13 k-mesh): 1.8 min on 16 vCPUs (AMD EPYC).", "Together these used 14 vCPU-hours."]}}